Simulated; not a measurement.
{"formula": "CdZnTeSe", "space_group": "R3m", "property": "quasiparticle band gap", "method": {"name": "G₀W₀ from r²SCAN, without phonons or spin–orbit coupling, but for the values that name the coupling", "program": "dft", "known_error": "In our tests on 16 semiconductors with heavy atoms, none an oxide, G₀W₀ from r²SCAN missed the measured band gap by 0.2 eV on average without spin–orbit coupling, and by 0.13 with it."}, "notes": ["For the gap with spin–orbit coupling, each band edge is moved as the coupling moves it in r²SCAN.", "The DFT code gives the quasiparticle levels, and our own scripts extrapolate them in plane waves and k-points and interpolate them onto a denser mesh of k-points."], "values": {"band_gap_eV": 1.91, "gap_type": "direct", "valence_top_at": "Γ", "conduction_bottom_at": "Γ", "least_direct_gap_eV": 1.91, "numerical_error_eV": 0.06, "quasiparticle_weight_at_valence_top": 0.78, "quasiparticle_weight_at_conduction_bottom": 0.8, "gap_between_the_same_states_in_r²SCAN_eV": 1.22, "gap_between_the_same_states_with_bare_exchange_eV": 6.9, "band_gap_with_spin_orbit_eV": 1.68, "least_direct_gap_with_spin_orbit_eV": 1.68}, "structure": {"cell": {"a": 4.308, "c": 21.078}, "sites": [["Cd", "3a", 0, 0, 0], ["Zn", "3a", 0, 0, 0.4918], ["Te", "3a", 0, 0, 0.8666], ["Se", "3a", 0, 0, 0.3761]], "relaxed_in": "r²SCAN+rVV10", "starting_structure": "a calculated one from the Alexandria database"}, "ground_state": {"method": "r²SCAN+rVV10", "program": "dft", "energy_above_hull_meV_per_atom": 32, "band_gap_eV": 1.18, "band_gap_with_spin_orbit_eV": 0.94, "magnetic_order": "none"}, "notes_on_the_results": {"notes": ["G₀W₀ starts from r²SCAN without rVV10, whose gap on this structure is 1.22 eV.", "On 108 k-points, with the screening and the empty bands cut off at 100 eV, G₀W₀'s gap is an unconverged 1.83 eV. Extrapolating the mesh, from 64 and 108 points, changes that by +0.04 eV. Extrapolating the basis, by runs with harder PAW files and cutoffs of up to 400 eV on a coarser mesh, and by a remainder that is fitted to higher cutoffs in small cells, changes it by +0.04 eV. The numerical error is about ±0.06 eV, mostly from the basis."]}, "run_times": {"this_property": ["G₀W₀@r²SCAN quasiparticle energies with their ground state, 6 runs (4 atoms): from 5 s (4 k-points, 288 bands, 100 eV screening cutoff) to 39 s (4 k-points, 2,088 bands, 400 eV screening cutoff) on 4 vCPUs (AMD EPYC), summing to 1.8 min.", "r²SCAN+rVV10 single point with band energies (4 atoms, 108 k-points, bands at 22 k-points): 3 s on 4 vCPUs (AMD EPYC 9R45).", "r²SCAN single point, 2 runs (4 atoms): 3 s (108 k-points) and 8 s (392 k-points) on 4 vCPUs (Intel Xeon 6975P-C).", "r²SCAN single point with band energies, 2 runs (4 atoms, 108 k-points): 4 s (bands at 3 k-points) and 18 s (bands at 68 k-points) on 4 vCPUs.", "r²SCAN+SOC single point with band energies (4 atoms, 108 k-points, with a search for the band edges over many further k-points): 14 s on 4 vCPUs (Intel Xeon 6975P-C).", "Together these used 11 vCPU-minutes."]}}